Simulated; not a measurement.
{"formula": "Cs3Sc2NpTe6", "space_group": "C2/m", "property": "electric field gradients and quadrupole couplings", "method": {"name": "r²SCAN+rVV10", "program": "dft", "known_error": "In our tests on 74 crystals, none a known magnet or with a U, 83 quadrupole couplings lay typically 10% from the measured ones, but small ones can be far off, and in four salts with nearly degenerate d orbitals Fe's Mössbauer splittings were mostly 1.6 to 3 times too large."}, "notes": ["The gradients are for atoms at rest. Vzz is the tensor's principal value of largest size. A coupling is the size of eQVzz/h, for the isotope's tabulated quadrupole moment Q (Stone, IAEA, INDC(NDS)-0833, 2021). A site's number counts its element's sites in the structure's order.", "Spin–orbit coupling is left out, which can move the gradients at and beside Np and Te. In our tests it moved some heavy elements' by next to nothing, and Bi's in Bi₂Se₃ by over half.", "The remaining notes are on the crystal's structure and ground state.", "A partly filled 5f shell has several states in r²SCAN, and a calculation can end in one that is up to 0.1 eV per atom above the lowest, with another gap and another ranking of the magnetic orders.", "The ground state's moments on neptunium are the spins alone, without the orbital moments that spin–orbit coupling brings. The real moments on neptunium, and their order, may be quite different, or they may vanish.", "The ground state's band edges weren't searched for again with spin–orbit coupling, so its gap with that may be too wide. The ground state's two gaps alone don't show whether spin–orbit coupling has inverted the bands.", "With moments on an open 5f shell, the gap in r²SCAN+rVV10 was typically one to two thirds of HSE06's in our tests, both without spin–orbit coupling, which may narrow them.", "With spin–orbit coupling a gap in r²SCAN+rVV10 is usually too narrow, unless the bands are inverted, so it needn't be nearer the real one than the gap without.", "r²SCAN+rVV10 can choose the wrong magnetic order, or give one to a crystal that really has none."], "caution": "The crystal's structure or ground state is in some doubt; see the notes after the results.", "values": {"sites": {"Cs1": {"Vzz_1e21_V_per_m2": -12.0, "asymmetry": 0.07, "isotope": "133Cs", "quadrupole_coupling_size_MHz": 0.997, "highest_NQR_line_MHz": 0.214}, "Cs2": {"Vzz_1e21_V_per_m2": -11.8, "asymmetry": 0.01, "isotope": "133Cs", "quadrupole_coupling_size_MHz": 0.978, "highest_NQR_line_MHz": 0.209}, "Sc": {"Vzz_1e21_V_per_m2": 0.137, "asymmetry": 0.41, "Vzz_axis": "towards a neighbouring Te", "isotope": "45Sc", "quadrupole_coupling_size_MHz": 0.73, "highest_NQR_line_MHz": 0.154}, "Np": {"Vzz_1e21_V_per_m2": null}, "Te1": {"Vzz_1e21_V_per_m2": -6.05, "asymmetry": 0.58}, "Te2": {"Vzz_1e21_V_per_m2": -6.18, "asymmetry": 0.48}}}, "structure": {"cell": {"a": 7.654, "b": 13.271, "c": 9.184, "beta": 106.22}, "sites": [["Cs", "2a", 0, 0, 0], ["Cs", "4g", 0, 0.3396, 0], ["Sc", "4h", 0, 0.1674, 0.5], ["Np", "2d", 0, 0.5, 0.5], ["Te", "4i", 0.2104, 0, 0.6843], ["Te", "8j", 0.2377, 0.3244, 0.6871]], "relaxed_in": "r²SCAN+rVV10", "starting_structure": "a calculated one from the Alexandria database"}, "ground_state": {"method": "r²SCAN+rVV10", "program": "dft", "energy_above_hull_meV_per_atom": 0, "magnetic_order": "antiferromagnetic"}, "notes_on_the_results": {"notes": ["In 10²¹ V/m², Vzz comes out as +6.57 (asymmetry 0.61) at Np. That isn't given as a value, since the f shell may be partly filled, and this calculation can't be relied on for which of its orbitals are filled.", "The gradients are those of the magnetic state, whose order, uneven filling of the orbitals or slight distortion can give a site a gradient or an asymmetry that the structure's symmetry forbids. Where it makes a site's atoms differ, the largest is given. Vzz runs from −6.18 to −5.67 at Te2. An NQR line leaves out the hyperfine field of that order, which would split it.", "The remaining notes are on the crystal's structure and ground state.", "In its magnetic order, a distortion strains the crystal by up to 0.2%, which is averaged out in the structure that is given."]}, "run_times": {"this_property": ["r²SCAN+rVV10 single point with electric field gradients (24 atoms, 60 k-points, spin-polarised): 61 min on 16 vCPUs (Intel Xeon)."]}}